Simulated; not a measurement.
{"formula": "CsK2PuO5", "space_group": "Immm", "property": "refractive index and optical absorption", "method": {"name": "r²SCAN by independent particles, moved to HSE06's gap, without excitons, local fields, phonons or spin–orbit coupling", "program": "dft", "known_error": "We have no test on magnets, and in our tests on 54 other crystals with direct gaps over 1.2 eV, it missed the refractive index measured below the gap by 3% on average."}, "notes": ["In a magnet one shift for all transitions is crude, and those within an ion's own shell, which colour many such crystals, are missing. With Pu, spin–orbit coupling could lower the edge by anything from almost nothing to about 1.2 eV, and no value from this spectrum is corrected for that. If p, d or f levels of Pu form a band edge, spin–orbit coupling mixes them, which can brighten a weak or forbidden transition, though not one that parity forbids, and can shrink the spread between polarisations. r²SCAN misplaces the f levels of Pu, so the transitions from or to them are unreliable.", "Spin–orbit coupling, which is left out, splits a partly filled f shell, and may change the gap and this spectrum markedly.", "The onsets share the error of HSE06's gap. We have no test on such magnets, and in our tests on four magnetic dioxides of actinides HSE06 missed the measured gap by 0.3 eV on average.", "The remaining notes are on the crystal's structure and ground state.", "A partly filled 5f shell has several states in r²SCAN, and a calculation can end in one that is up to 0.1 eV per atom above the lowest, with another gap and another ranking of the magnetic orders.", "r²SCAN puts the filled 5f levels of plutonium too high and the empty ones too low, so the real gap may be much wider than r²SCAN's, as it was by 1.5 to 2 eV in our tests of three dioxides.", "With spin–orbit coupling a gap in r²SCAN is usually too narrow, so it needn't be nearer the real one than the gap without.", "r²SCAN can choose the wrong magnetic order, or give one to a crystal that really has none."], "caution": "The crystal's structure or ground state is in some doubt; see the notes after the results.", "values": {"refractive_index_at_long_wavelengths": 1.93, "electronic_permittivity": 3.73, "refractive_index_at_589_nm": 2.02, "refractive_index_at_589_nm_by_polarisation": {"along a": 2.05, "along b": 2.0, "along c": 2.01}, "birefringence_at_long_wavelengths": 0.015, "birefringence_at_589_nm": 0.055, "abbe_number": 12, "onset_of_direct_absorption_at_1_per_μm_eV": 3.36, "onset_above_band_gap_eV": 0.18, "onset_of_direct_absorption_at_10_per_μm_eV": 3.46, "direct_absorption_at_589_nm_per_μm": 0, "efficiency_of_an_ideal_solar_cell_0.5_μm_thick_by_direct_absorption_percent": 2.0}, "structure": {"cell": {"a": 4.356, "b": 6.54, "c": 12.012}, "sites": [["Cs", "2a", 0, 0, 0], ["K", "4j", 0.5, 0, 0.2737], ["Pu", "2c", 0.5, 0.5, 0], ["O", "2d", 0.5, 0, 0.5], ["O", "8l", 0, 0.2057, 0.3849]], "relaxed_in": "r²SCAN", "starting_structure": "a calculated one from the Alexandria database"}, "ground_state": {"method": "r²SCAN", "program": "dft", "energy_above_hull_meV_per_atom": 0, "magnetic_order": "antiferromagnetic"}, "notes_on_the_results": {"notes": ["Every transition is moved up by 1.25 eV, which makes the least direct gap 3.18 eV, as in HSE06. That is also its band gap, to within 0.02 eV.", "The transition across r²SCAN's least direct gap is forbidden or nearly so: its Kane energy 2|p|²/m is under 0.01 eV. The first transition at that point whose mean Kane energy is 1 eV or more lies 3.01 eV higher.", "Some polarisation reaches 1 per μm at 3.31 eV, and at 3.55 eV all of them do, a spread of 0.24 eV. By axis, it is first reached at 3.31 eV along a, 3.55 eV along b and 3.50 eV along c.", "Up to 10 eV, the mean ε₂, smoothed by 0.1 eV, has 5 peaks, of which the lowest in energy and the most prominent are 3.5 at 3.6 eV, 4.3 at 7.1 eV, 4.0 at 8.4 eV and 3.3 at 9.0 eV.", "Sunlight (AM1.5G) offers 1.1 mA/cm² above the band gap of 3.17 eV, of which a film 500 nm thick on a mirror, with no reflection at its front, absorbs 0.8. With only the radiative loss of a perfect absorber with that gap, a film's efficiency would be 2.0%.", "The remaining notes are on the crystal's structure and ground state.", "The ground state's moments on plutonium are the spins alone, without the orbital moments that spin–orbit coupling brings. The real moments on plutonium, and their order, may be quite different, or they may vanish."]}, "run_times": {"this_property": ["HSE06 single point with band energies, 2 runs (18 atoms, 30 k-points, bands at 6 k-points, spin-polarised): 6.5 to 8.2 min each on 16 vCPUs (AMD EPYC).", "PBEsol+U single point, 2 runs (18 atoms, 12 k-points, spin-polarised): 9 to 10 s each on 4 vCPUs (AMD EPYC).", "PBEsol+U search for the lowest filling of the orbitals (18 atoms, 12 k-points, spin-polarised, light settings): 7 s on 4 vCPUs (AMD EPYC).", "r²SCAN single point with independent-particle optics, 2 runs (18 atoms, 144 k-points, spin-polarised): 44 s (1 k-point for the optics, 53 empty bands) and 16 min (91 empty bands, k·p interpolation between the k-points) on 16 vCPUs (AMD EPYC).", "Together these used 8.5 vCPU-hours."]}}